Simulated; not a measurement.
{"formula": "MgAu2O4", "space_group": "I4_1/a", "property": "band gap under pressure", "method": {"name": "r²SCAN, from cells of slightly less and more volume with the shape and atoms relaxed, at 0 K", "program": "dft", "known_error": "In our tests of r²SCAN on nine mostly stiff crystals without moments, the gap's dE/d ln V was on average 1.0 eV from the measured one and its dE/dP 7 meV per GPa, though a soft crystal's error per GPa can be many times that."}, "notes": ["The slopes leave out spin–orbit coupling, which can change them.", "The remaining notes are on the crystal's structure and ground state.", "In our tests on compounds of Rh, Ir, Pd, Pt or Au with oxygen or a halogen, the gap in r²SCAN was typically 30 to 50% narrower than HSE06's, which may itself be too wide.", "With spin–orbit coupling a gap in r²SCAN is usually too narrow, so it needn't be nearer the real one than the gap without."], "caution": "Some of these results are doubtful; see the notes after them.", "structure": {"origin_choice": 2, "cell": {"a": 5.697, "c": 10.212}, "sites": [["Mg", "4a", 0, 0.25, 0.125], ["Au", "8d", 0, 0, 0.5], ["O", "16f", 0.1852, 0.0607, 0.3351]], "relaxed_in": "r²SCAN", "starting_structure": "a guess, made by putting other elements into another crystal's structure, and relaxing or resizing it with learned potentials"}, "values": {"gap_slope_with_pressure_meV_per_GPa": -5.1, "gap_slope_with_log_volume_eV": 0.56, "least_direct_gap_slope_with_log_volume_eV": 0.56, "hydrostatic_bulk_modulus_GPa": 109}, "ground_state": {"method": "r²SCAN", "program": "dft", "energy_above_hull_meV_per_atom": 0, "band_gap_eV": 1.86, "band_gap_with_spin_orbit_eV": 1.71, "magnetic_order": "none"}, "notes_on_the_results": {"notes": ["With 2% less and more volume (steps of 0.02 in ln V), and the shape and atoms relaxed, the pressure changes by +2.31 and −2.07 GPa, which is a bulk modulus of 109 GPa. Each 1% of volume changes a by 0.27% and c by 0.46%.", "The r²SCAN gap changes by −11 meV when squeezed and by +11 meV when stretched, so dE/d ln V is 0.56 eV and dE/dP is −5.1 meV per GPa.", "The gap stays direct, so the least direct gap has nearly the same slope.", "Its elastic constants didn't settle whether the structure is mechanically stable, and these results are for it with its symmetry kept.", "A slope of under 1 eV in the volume is within the method's error, so even its sign is unsure."]}, "run_times": {"this_property": ["r²SCAN relaxation in a fixed cell, 5 runs (14 atoms, 245 k-points): from 7 s (1 step) to 11 s (4 steps) on 16 vCPUs (AMD EPYC), summing to 45 s.", "r²SCAN single point with band energies, 3 runs (14 atoms, 4×4×4 k-mesh, bands at 44 k-points): 13 s each on 4 vCPUs (AMD EPYC), summing to 39 s.", "Together these used 15 vCPU-minutes."]}}